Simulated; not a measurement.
{"material": "ZrCr₂ on H-terminated diamond(111)", "family": "contacts to diamond", "design": {"semiconductor": "diamond", "face": "(111)", "contact": "ZrCr2", "termination": "H"}, "name": "ZrCr₂ on H-terminated diamond(111)", "semiconductor": "diamond", "semiconductor_face": "(111)", "contact": "ZrCr2", "contact_structure": "relaxed from COD 1524738", "contact_space_group": "Fd-3m", "spin": "none, so any magnetic order is left out", "terminating_element": "H", "segregated_element": null, "method": "Periodic cells of alternating semiconductor and contact, each with two interfaces and its own orientation of the contact, which takes the strain. The learned potential PET-MAD chose each cell's endings and arrangement. Our DFT code then relaxed all but the semiconductor's middle in r²SCAN (PAW, 480 eV). A barrier joins r²SCAN's Fermi level to the bulk's HSE06 band edges through the electrostatic potential in that middle, with spin–orbit coupling in the valence edge. It and the interface energy are means of the cell's two interfaces. The interface energy is against the bulk semiconductor and the strained contact, whose strain energy is the learned potential's, at the chemical potentials given, which are in the middle of any range that is left free, and against the pure element for any added atoms. That with no reservoir has each cell at the potentials that favour it least, of those that the two crystals allow. A relaxation has settled once its forces are under 0.12 eV/Å and the next step promises under 0.03 eV, or once they are under 0.35 eV/Å and two steps have gained under 0.03 eV.", "check_against_measurements": {"summary": "This method failed its comparison with measurements on such contacts. Against published hole barriers of 38 contacts on bare or terminated diamond, it was 0.62 eV off (root mean square), and 0.31 eV too high on average. The difference between two contacts or terminations was 0.66 eV off, which ties with the 0.67 eV of predicting none. Compounds and interface energies are unchecked. That comparison came before terminated faces were made to keep their order, and a rerun of most of those cases was no better. The calculated gap is 5.30 eV, against a measured 5.47 (as quoted by Baumann and Nemanich, Journal of Applied Physics 83, 2072, 1998). So these values are this method's, and aren't known to be a real contact's.", "properties": {}}, "notes": ["every interface is clean and at 0 K; the search lets the outer 3 to 4 Å of each crystal mix, which for a reactive metal can take up most or all of the contact, as that may be only 11 Å thick", "the search is short and can miss the lowest arrangement, and the barriers have no image lowering or band bending", "the k-mesh is shifted to leave out the zone's centre, so states at a band's very edge aren't sampled; a negative barrier means that the Fermi level lies in the band, and its size is rough", "VASP supplied the band edges' small steps from the k-mesh to the true extrema, and the spin–orbit shift", "each face has one terminating atom for each of its outer atoms, and the search favoured arrangements that keep that layer on it under the contact"], "electron_barrier_eV": 3.55, "hole_barrier_eV": 1.75, "hse06_band_gap_eV": 5.3, "interface_energy_J_per_m2": 0.96, "interface_energy_with_no_reservoir_J_per_m2": 0.96, "values_are": "means over the cells", "cells_without_a_result": 0, "barrier_standard_error_eV": 0.1, "barrier_standard_error_is": "from the 0.14 eV by which such a contact's cells usually scatter", "chemical_potentials_against_the_elements_eV": {"C": 0.0, "Zr": 0.0, "Cr": 0.0}, "cells": [{"contact_face": "(111)", "contact_strains_percent": [0.2, 0.2], "area_angstrom2": 22.0, "formula": "C80H8Cr13Zr8", "electron_barrier_eV": 3.56, "hole_barrier_eV": 1.74, "interface_energy_J_per_m2": 0.96, "k_mesh": [6, 6, 1], "largest_force_eV_per_angstrom": 0.281, "relaxation_settled": true, "thickest_mixed_layer_angstrom": 0.0, "contact_atoms": 21, "contact_atoms_over_3.6_angstrom_from_the_semiconductors": 21, "structure_from_the_learned_potential": {"lattice_angstrom": [[5.035, 0.0, 0.0], [-2.518, 4.361, 0.0], [-0.035, -1.513, 38.957]], "species": ["Cr", "Cr", "Cr", "Zr", "Cr", "Zr", "H", "H", "H", "H", "C", "C", "C", "C", "C", "C", "C", "C", "C", "C", "C", "C", "C", "C", "C", "C", "C", "C", "C", "C", "C", "C", "C", "C", "C", "C", "C", "C", "C", "C", "C", "C", "C", "C", "C", "C", "C", "C", "C", "C", "C", "C", "C", "C", "C", "C", "C", "C", "C", "C", "C", "C", "C", "C", "C", "C", "C", "C", "C", "C", "C", "C", "C", "C", "C", "C", "C", "C", "C", "C", "C", "C", "C", "C", "C", "C", "C", "C", "C", "C", "H", "H", "H", "H", "Zr", "Cr", "Zr", "Cr", "Cr", "Cr", "Zr", "Cr", "Zr", "Cr", "Cr", "Cr", "Zr", "Cr", "Zr"], "cartesian_positions_angstrom": [[3.772, 0.774, -16.409], [1.279, 0.774, -16.409], [2.525, 2.932, -16.412], [0.01, 2.946, -14.9], [0.003, 0.038, -14.679], [2.526, 1.496, -13.97], [-0.012, 4.328, -11.613], [-1.237, 2.178, -11.605], [1.23, 2.2, -11.607], [0.012, -0.004, -11.614], [5.036, 0.002, -10.506], [2.517, 0.004, -10.497], [3.774, 2.182, -10.488], [1.26, 2.182, -10.491], [1.255, 0.728, -10.016], [3.777, 0.727, -10.015], [-0.001, 2.911, -10.016], [2.515, 2.914, -10.014], [1.258, 0.728, -8.468], [-0.002, 2.912, -8.47], [2.519, 2.91, -8.466], [3.774, 0.728, -8.468], [0.0, 1.454, -7.956], [1.259, 3.634, -7.951], [-1.26, 3.639, -7.956], [2.515, 1.455, -7.96], [0.002, 1.455, -6.413], [-1.258, 3.636, -6.415], [1.261, 3.636, -6.413], [2.519, 1.455, -6.421], [2.52, 0.004, -5.905], [3.775, 2.182, -5.904], [-0.0, 0.001, -5.904], [1.263, 2.183, -5.902], [2.517, 0.002, -4.363], [1.261, 2.184, -4.361], [5.035, -0.001, -4.363], [3.776, 2.181, -4.365], [1.256, 0.73, -3.854], [-0.001, 2.907, -3.848], [3.778, 0.728, -3.848], [2.519, 2.908, -3.85], [1.259, 0.727, -2.313], [0.0, 2.907, -2.313], [3.777, 0.727, -2.313], [2.518, 2.907, -2.313], [2.518, 1.454, -1.799], [1.259, 3.634, -1.799], [0.0, 1.454, -1.799], [-1.259, 3.634, -1.799], [2.518, 1.454, -0.257], [1.259, 3.634, -0.257], [0.0, 1.454, -0.257], [-1.259, 3.634, -0.257], [-1.259, 2.18, 0.257], [-2.518, 4.361, 0.257], [1.259, 2.18, 0.257], [0.0, 4.361, 0.257], [-1.259, 2.18, 1.799], [-2.518, 4.361, 1.799], [1.259, 2.18, 1.799], [0.0, 4.361, 1.799], [0.0, 2.907, 2.313], [1.259, 0.727, 2.313], [2.518, 2.907, 2.313], [3.777, 0.727, 2.313], [-0.0, 2.905, 3.846], [1.258, 0.727, 3.853], [2.516, 2.904, 3.848], [3.775, 0.726, 3.855], [1.258, 3.632, 4.366], [-1.259, 3.632, 4.361], [-0.001, 1.452, 4.365], [2.518, 1.453, 4.363], [1.258, 3.631, 5.908], [-1.259, 3.634, 5.901], [0.004, 1.454, 5.907], [2.515, 1.452, 5.906], [2.516, -0.001, 6.419], [-1.259, 2.18, 6.415], [1.26, 2.179, 6.42], [-2.517, 4.36, 6.415], [2.515, -0.002, 7.965], [3.773, 2.18, 7.963], [1.258, 2.179, 7.966], [-0.002, -0.003, 7.964], [-0.004, 2.904, 8.443], [1.254, 0.726, 8.443], [3.775, 0.727, 8.443], [2.514, 2.906, 8.453], [0.005, 2.918, 9.558], [1.266, 0.707, 9.558], [3.735, 0.71, 9.559], [2.512, 2.912, 9.561], [-0.022, 1.445, 11.909], [2.496, 2.909, 12.615], [-0.018, 4.351, 12.849], [5.015, -0.001, 14.354], [3.769, 2.16, 14.358], [1.225, 2.16, 14.357], [-0.021, 4.346, 15.884], [-0.024, 1.44, 16.355], [2.494, 2.893, 16.907], [-0.025, 2.891, 18.454], [1.233, 0.713, 18.453], [3.751, 0.711, 18.454], [2.494, 2.891, 19.996], [-0.025, 4.346, 20.549], [-0.027, 1.437, 21.021]]}, "structure_relaxed_in_r2scan": {"lattice_angstrom": [[5.035, 0.0, 0.0], [-2.518, 4.361, 0.0], [-0.043, -1.493, 39.139]], "species": ["Cr", "Cr", "Cr", "Zr", "Cr", "Zr", "H", "H", "H", "H", "C", "C", "C", "C", "C", "C", "C", "C", "C", "C", "C", "C", "C", "C", "C", "C", "C", "C", "C", "C", "C", "C", "C", "C", "C", "C", "C", "C", "C", "C", "C", "C", "C", "C", "C", "C", "C", "C", "C", "C", "C", "C", "C", "C", "C", "C", "C", "C", "C", "C", "C", "C", "C", "C", "C", "C", "C", "C", "C", "C", "C", "C", "C", "C", "C", "C", "C", "C", "C", "C", "C", "C", "C", "C", "C", "C", "C", "C", "C", "C", "H", "H", "H", "H", "Zr", "Cr", "Zr", "Cr", "Cr", "Cr", "Zr", "Cr", "Zr", "Cr", "Cr", "Cr", "Zr", "Cr", "Zr"], "cartesian_positions_angstrom": [[3.751, 0.781, -16.58], [1.268, 0.777, -16.557], [2.514, 2.932, -16.558], [0.0, 2.948, -15.036], [0.014, 0.035, -14.829], [2.524, 1.492, -14.09], [0.005, 4.343, -11.614], [-1.241, 2.182, -11.621], [1.249, 2.198, -11.617], [0.008, -0.006, -11.617], [5.035, -0.001, -10.512], [2.519, 0.0, -10.504], [3.776, 2.179, -10.512], [1.261, 2.181, -10.507], [1.257, 0.727, -10.023], [3.778, 0.728, -10.025], [-0.001, 2.905, -10.026], [2.52, 2.907, -10.025], [1.263, 0.723, -8.475], [-0.001, 2.909, -8.475], [2.518, 2.907, -8.476], [3.775, 0.727, -8.477], [0.002, 1.451, -7.971], [1.26, 3.635, -7.963], [-1.261, 3.634, -7.962], [2.518, 1.454, -7.962], [0.002, 1.454, -6.428], [-1.256, 3.636, -6.422], [1.258, 3.634, -6.421], [2.518, 1.454, -6.422], [2.518, 0.002, -5.907], [3.778, 2.181, -5.909], [0.001, 0.001, -5.911], [1.26, 2.18, -5.909], [2.517, -0.001, -4.366], [1.258, 2.18, -4.368], [5.036, -0.001, -4.368], [3.778, 2.181, -4.368], [1.258, 0.727, -3.853], [-0.0, 2.906, -3.85], [3.777, 0.727, -3.854], [2.518, 2.906, -3.855], [1.259, 0.727, -2.313], [0.0, 2.907, -2.313], [3.777, 0.727, -2.313], [2.518, 2.907, -2.313], [2.518, 1.454, -1.799], [1.259, 3.634, -1.799], [0.0, 1.454, -1.799], [-1.259, 3.634, -1.799], [2.518, 1.454, -0.257], [1.259, 3.634, -0.257], [0.0, 1.454, -0.257], [-1.259, 3.634, -0.257], [-1.259, 2.18, 0.257], [-2.518, 4.361, 0.257], [1.259, 2.18, 0.257], [0.0, 4.361, 0.257], [-1.259, 2.18, 1.799], [-2.518, 4.361, 1.799], [1.259, 2.18, 1.799], [0.0, 4.361, 1.799], [0.0, 2.907, 2.313], [1.259, 0.727, 2.313], [2.518, 2.907, 2.313], [3.777, 0.727, 2.313], [-0.003, 2.907, 3.849], [1.258, 0.725, 3.854], [2.515, 2.905, 3.853], [3.773, 0.725, 3.854], [1.255, 3.63, 4.366], [-1.26, 3.631, 4.365], [-0.002, 1.454, 4.363], [2.515, 1.453, 4.369], [1.258, 3.634, 5.909], [-1.26, 3.634, 5.908], [-0.002, 1.451, 5.906], [2.517, 1.453, 5.91], [2.516, 0.0, 6.424], [-1.259, 2.179, 6.423], [1.256, 2.178, 6.422], [-2.519, 4.36, 6.421], [2.514, -0.003, 7.972], [3.773, 2.179, 7.972], [1.255, 2.178, 7.973], [-0.003, -0.004, 7.968], [-0.004, 2.904, 8.456], [1.253, 0.723, 8.455], [3.776, 0.724, 8.454], [2.515, 2.906, 8.46], [0.002, 2.912, 9.566], [1.269, 0.719, 9.566], [3.754, 0.72, 9.565], [2.516, 2.909, 9.564], [-0.007, 1.43, 11.96], [2.507, 2.883, 12.698], [-0.005, 4.338, 12.904], [5.031, -0.002, 14.426], [3.791, 2.148, 14.443], [1.241, 2.15, 14.423], [-0.015, 4.346, 15.957], [-0.019, 1.441, 16.445], [2.498, 2.895, 16.969], [-0.027, 2.898, 18.501], [1.232, 0.718, 18.501], [3.75, 0.718, 18.501], [2.483, 2.902, 20.033], [-0.036, 4.356, 20.557], [-0.039, 1.45, 21.046]]}}, {"contact_face": "(111)", "contact_strains_percent": [0.2, 0.2], "area_angstrom2": 22.0, "formula": "C88H8Cr13Zr8", "electron_barrier_eV": 3.54, "hole_barrier_eV": 1.75, "interface_energy_J_per_m2": 0.96, "k_mesh": [6, 6, 1], "largest_force_eV_per_angstrom": 0.135, "relaxation_settled": true, "thickest_mixed_layer_angstrom": 0.0, "contact_atoms": 21, "contact_atoms_over_3.6_angstrom_from_the_semiconductors": 21, "structure_from_the_learned_potential": {"lattice_angstrom": [[5.035, 0.0, 0.0], [-2.518, 4.361, 0.0], [1.266, -0.758, 41.096]], "species": ["Cr", "Cr", "Cr", "Zr", "Cr", "Zr", "H", "H", "H", "H", "C", "C", "C", "C", "C", "C", "C", "C", "C", "C", "C", "C", "C", "C", "C", "C", "C", "C", "C", "C", "C", "C", "C", "C", "C", "C", "C", "C", "C", "C", "C", "C", "C", "C", "C", "C", "C", "C", "C", "C", "C", "C", "C", "C", "C", "C", "C", "C", "C", "C", "C", "C", "C", "C", "C", "C", "C", "C", "C", "C", "C", "C", "C", "C", "C", "C", "C", "C", "C", "C", "C", "C", "C", "C", "C", "C", "C", "C", "C", "C", "C", "C", "C", "C", "C", "C", "C", "C", "H", "H", "H", "H", "Zr", "Cr", "Zr", "Cr", "Cr", "Cr", "Zr", "Cr", "Zr", "Cr", "Cr", "Cr", "Zr", "Cr", "Zr"], "cartesian_positions_angstrom": [[0.006, 1.462, -16.453], [-1.266, 3.66, -16.449], [2.496, 1.46, -16.458], [1.259, 3.652, -14.942], [3.773, 2.208, -14.721], [1.261, 0.749, -14.014], [2.49, 4.345, -11.61], [3.791, 2.173, -11.611], [1.266, 2.209, -11.612], [0.031, 4.342, -11.612], [3.78, 2.178, -10.503], [5.037, -0.003, -10.494], [1.262, 2.18, -10.495], [2.522, -0.002, -10.496], [1.262, 0.724, -10.022], [2.523, 2.904, -10.012], [0.001, 2.904, -10.015], [3.781, 0.726, -10.018], [2.52, 2.906, -8.463], [0.002, 2.906, -8.464], [1.26, 0.725, -8.468], [3.779, 0.724, -8.466], [1.262, 3.63, -7.95], [0.002, 1.451, -7.955], [2.519, 1.452, -7.955], [-1.257, 3.63, -7.95], [1.26, 3.632, -6.414], [0.001, 1.449, -6.418], [2.52, 1.448, -6.415], [-1.256, 3.632, -6.412], [1.26, 2.176, -5.903], [2.519, 4.357, -5.899], [-1.257, 2.176, -5.903], [0.003, 4.358, -5.898], [0.001, -0.002, -4.361], [1.258, 2.176, -4.363], [3.777, 2.178, -4.365], [2.52, -0.002, -4.361], [1.261, 0.724, -3.849], [-0.001, 2.905, -3.85], [3.778, 0.725, -3.849], [2.519, 2.904, -3.848], [1.259, 0.727, -2.313], [0.0, 2.907, -2.313], [3.777, 0.727, -2.313], [2.518, 2.907, -2.313], [2.518, 1.454, -1.799], [1.259, 3.634, -1.799], [0.0, 1.454, -1.799], [-1.259, 3.634, -1.799], [2.518, 1.454, -0.257], [1.259, 3.634, -0.257], [0.0, 1.454, -0.257], [-1.259, 3.634, -0.257], [-1.259, 2.18, 0.257], [-2.518, 4.361, 0.257], [1.259, 2.18, 0.257], [0.0, 4.361, 0.257], [-1.259, 2.18, 1.799], [-2.518, 4.361, 1.799], [1.259, 2.18, 1.799], [0.0, 4.361, 1.799], [0.0, 2.907, 2.313], [1.259, 0.727, 2.313], [2.518, 2.907, 2.313], [3.777, 0.727, 2.313], [0.001, 2.91, 3.846], [1.261, 0.728, 3.849], [2.52, 2.908, 3.85], [3.776, 0.73, 3.848], [2.518, 1.455, 4.366], [-1.257, 3.636, 4.363], [0.001, 1.456, 4.363], [1.26, 3.636, 4.363], [-1.256, 3.636, 5.904], [0.001, 1.457, 5.902], [2.519, 1.455, 5.906], [1.258, 3.636, 5.904], [2.519, 4.364, 6.412], [1.26, 2.182, 6.416], [3.778, 2.181, 6.415], [0.001, 4.362, 6.419], [2.518, 4.362, 7.95], [0.001, 4.362, 7.957], [1.26, 2.182, 7.952], [3.777, 2.182, 7.953], [1.258, 0.729, 8.464], [3.778, 0.729, 8.465], [0.001, 2.908, 8.466], [2.518, 2.91, 8.464], [3.779, 0.729, 10.016], [0.001, 2.905, 10.018], [1.257, 0.729, 10.016], [2.518, 2.909, 10.019], [1.26, 3.636, 10.496], [-1.257, 3.635, 10.497], [2.519, 1.453, 10.495], [0.001, 1.454, 10.505], [-1.234, 3.648, 11.613], [1.24, 3.651, 11.612], [2.516, 1.423, 11.61], [0.001, 1.456, 11.611], [2.525, 2.898, 14.004], [0.006, 1.449, 14.709], [0.008, 4.348, 14.945], [-1.263, 2.172, 16.45], [1.277, 2.172, 16.45], [-2.512, 4.329, 16.455], [0.006, 4.345, 17.979], [2.524, 2.892, 18.452], [0.005, 1.438, 19.002], [-1.259, 3.617, 20.548], [1.261, 3.619, 20.551], [2.52, 1.438, 20.55], [0.001, 1.438, 22.091], [0.0, 4.345, 22.645], [2.518, 2.891, 23.116]]}, "structure_relaxed_in_r2scan": {"lattice_angstrom": [[5.035, 0.0, 0.0], [-2.518, 4.361, 0.0], [1.292, -0.77, 41.181]], "species": ["Cr", "Cr", "Cr", "Zr", "Cr", "Zr", "H", "H", "H", "H", "C", "C", "C", "C", "C", "C", "C", "C", "C", "C", "C", "C", "C", "C", "C", "C", "C", "C", "C", "C", "C", "C", "C", "C", "C", "C", "C", "C", "C", "C", "C", "C", "C", "C", "C", "C", "C", "C", "C", "C", "C", "C", "C", "C", "C", "C", "C", "C", "C", "C", "C", "C", "C", "C", "C", "C", "C", "C", "C", "C", "C", "C", "C", "C", "C", "C", "C", "C", "C", "C", "C", "C", "C", "C", "C", "C", "C", "C", "C", "C", "C", "C", "C", "C", "C", "C", "C", "C", "H", "H", "H", "H", "Zr", "Cr", "Zr", "Cr", "Cr", "Cr", "Zr", "Cr", "Zr", "Cr", "Cr", "Cr", "Zr", "Cr", "Zr"], "cartesian_positions_angstrom": [[0.018, 1.459, -16.556], [-1.26, 3.666, -16.536], [2.5, 1.46, -16.539], [1.259, 3.652, -15.015], [3.775, 2.206, -14.807], [1.258, 0.747, -14.066], [2.502, 4.348, -11.623], [3.782, 2.182, -11.62], [1.263, 2.2, -11.624], [0.012, 4.352, -11.619], [3.777, 2.18, -10.515], [5.035, 0.0, -10.512], [1.258, 2.18, -10.512], [2.518, -0.001, -10.507], [1.258, 0.726, -10.029], [2.518, 2.906, -10.029], [-0.001, 2.905, -10.025], [3.777, 0.728, -10.024], [2.517, 2.905, -8.478], [-0.002, 2.905, -8.474], [1.256, 0.727, -8.48], [3.775, 0.725, -8.474], [1.258, 3.632, -7.964], [-0.001, 1.451, -7.963], [2.514, 1.451, -7.964], [-1.261, 3.635, -7.968], [1.256, 3.636, -6.422], [-0.002, 1.457, -6.422], [2.514, 1.457, -6.422], [-1.263, 3.636, -6.426], [1.256, 2.183, -5.907], [2.515, 4.364, -5.909], [-1.262, 2.184, -5.912], [-0.004, 4.363, -5.91], [-0.001, 0.003, -4.367], [1.258, 2.185, -4.366], [3.776, 2.184, -4.37], [2.516, 0.004, -4.367], [1.257, 0.731, -3.855], [-0.001, 2.91, -3.853], [3.776, 0.73, -3.853], [2.517, 2.911, -3.854], [1.259, 0.727, -2.313], [0.0, 2.907, -2.313], [3.777, 0.727, -2.313], [2.518, 2.907, -2.313], [2.518, 1.454, -1.799], [1.259, 3.634, -1.799], [0.0, 1.454, -1.799], [-1.259, 3.634, -1.799], [2.518, 1.454, -0.257], [1.259, 3.634, -0.257], [0.0, 1.454, -0.257], [-1.259, 3.634, -0.257], [-1.259, 2.18, 0.257], [-2.518, 4.361, 0.257], [1.259, 2.18, 0.257], [0.0, 4.361, 0.257], [-1.259, 2.18, 1.799], [-2.518, 4.361, 1.799], [1.259, 2.18, 1.799], [0.0, 4.361, 1.799], [0.0, 2.907, 2.313], [1.259, 0.727, 2.313], [2.518, 2.907, 2.313], [3.777, 0.727, 2.313], [-0.001, 2.906, 3.853], [1.259, 0.722, 3.854], [2.516, 2.906, 3.853], [3.775, 0.722, 3.853], [2.517, 1.452, 4.366], [-1.26, 3.63, 4.368], [-0.001, 1.452, 4.365], [1.258, 3.63, 4.369], [-1.257, 3.633, 5.91], [0.001, 1.45, 5.907], [2.519, 1.45, 5.908], [1.259, 3.632, 5.91], [2.518, 4.358, 6.422], [1.26, 2.177, 6.421], [3.778, 2.178, 6.42], [0.001, 4.359, 6.424], [2.521, 4.362, 7.964], [0.003, 4.362, 7.965], [1.261, 2.181, 7.963], [3.779, 2.181, 7.961], [1.262, 0.728, 8.477], [3.779, 0.728, 8.477], [0.002, 2.908, 8.475], [2.52, 2.907, 8.475], [3.778, 0.73, 10.028], [-0.0, 2.907, 10.025], [1.256, 0.73, 10.026], [2.517, 2.91, 10.024], [1.258, 3.635, 10.51], [-1.259, 3.636, 10.508], [2.517, 1.456, 10.509], [-0.001, 1.457, 10.52], [-1.242, 3.648, 11.618], [1.241, 3.649, 11.62], [2.517, 1.432, 11.62], [-0.002, 1.46, 11.625], [2.51, 2.905, 14.016], [-0.007, 1.453, 14.754], [-0.008, 4.358, 14.962], [-1.284, 2.186, 16.501], [1.266, 2.185, 16.484], [-2.526, 4.338, 16.485], [0.002, 4.35, 18.016], [2.524, 2.894, 18.504], [0.006, 1.441, 19.03], [-1.248, 3.618, 20.562], [1.27, 3.618, 20.562], [2.529, 1.438, 20.562], [0.017, 1.434, 22.095], [0.017, 4.34, 22.62], [2.538, 2.885, 23.109]]}}], "run_times": ["structure search with the learned potential PET-MAD, 2 runs (109 to 117 atoms): 779 to 994 s each on 16 vCPUs (AMD EPYC).", "r²SCAN relaxation in our DFT code, 2 runs (109 to 117 atoms): 152 to 229 s each on 16 vCPUs (AMD EPYC).", "r²SCAN single point in our DFT code, 2 runs (109 to 117 atoms): 182 to 299 s each on 16 vCPUs (AMD EPYC)."]}